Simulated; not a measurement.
{"formula": "C13H9ClOS", "space_group": "P2_1", "property": "relaxed structure and formation energy", "method": {"name": "r²SCAN+rVV10", "program": "dft", "known_error": "On molecular and organic crystals with hydrogen in our tests, none with a Hubbard U, it put 14 formation energies 0.1 eV per atom below their measured enthalpies, and made volumes 5% too small, on average. Its competing phases and elements may have used any of our builds. Put on one zero, their energies agreed within 0.13 meV per atom in nine of ten, but about one magnetic run in fifty ended in another state."}, "notes": ["The hull is built from a list of measured and predicted phases of these elements, in the same method. Most of those were relaxed by a learned potential and then loosely by DFT, which in a few left the potential's cell as it was.", "The formation energy leaves out zero-point energy, which matters with so much hydrogen.", "The cohesive energy is relative to free atoms, and not to free molecules.", "An organic compound can lie far above the hull and still keep, since its bonds change only over high barriers.", "The groups are judged by their atoms' distances, and leave out bonds to metals.", "A label such as C1 counts that element's sites, in the structure's order.", "The formation energy is relative to graphite, H₂ molecules, O₂ molecules, orthorhombic S₈ and Cl₂ molecules.", "Our list of phases has no other structure of this formula, so none was compared.", "In a crystal of molecules, the gap in r²SCAN+rVV10 was typically 35 to 45% narrower than by G₀W₀ in our tests."], "structure": {"cell": {"a": 5.825, "b": 4.819, "c": 19.216, "beta": 94.89}, "sites": [["C", "2a", 0.0163, 0.0308, 0.423], ["C", "2a", 0.007, 0.4521, 0.8751], ["C", "2a", 0.0423, 0.2182, 0.6763], ["C", "2a", 0.1157, 0.3354, 0.6151], ["C", "2a", 0.1704, 0.8033, 0.3017], ["C", "2a", 0.136, 0.8641, 0.7692], ["C", "2a", 0.1925, 0.0254, 0.716], ["C", "2a", 0.2249, 0.1114, 0.3993], ["C", "2a", 0.2309, 0.4913, 0.8589], ["C", "2a", 0.3032, 1, 0.3389], ["C", "2a", 0.2815, 0.1338, 0.9401], ["C", "2a", 0.3096, 0.692, 0.8082], ["C", "2a", 0.3862, 0.3061, 0.8965], ["H", "2a", 0.0396, 0.3564, 0.2162], ["H", "2a", 0.0426, 0.6208, 0.53], ["H", "2a", 0.1481, 0.059, 0.1452], ["H", "2a", 0.2311, 0.7203, 0.2542], ["H", "2a", 0.2793, 0.2715, 0.5972], ["H", "2a", 0.369, 1.0141, 0.7016], ["H", "2a", 0.3571, -0.0287, 0.9733], ["H", "2a", 0.4632, 0.0709, 0.3204], ["H", "2a", 0.4329, 0.7976, 0.1114], ["O", "2a", 0.4827, 0.2095, 0.2002], ["S", "2a", -0.0101, 0.1933, 0.9349], ["Cl", "2a", 0.3898, 0.3614, 0.4455]], "relaxed_in": "r²SCAN+rVV10", "before_relaxation": {"source": "a measured one from the Crystallography Open Database", "space_group": "P2_1", "cell": {"a": 5.942, "b": 4.868, "c": 20.104, "beta": 95.94}, "sites": [["C", "2a", 0.0112, 0, 0.4221], ["C", "2a", 0.0284, 0.481, 0.873], ["C", "2a", 0.0564, 0.2057, 0.6754], ["C", "2a", 0.1206, 0.314, 0.6164], ["C", "2a", 0.1506, 0.797, 0.3039], ["C", "2a", 0.1551, 0.87, 0.7665], ["C", "2a", 0.2049, 0.017, 0.7159], ["C", "2a", 0.2131, 0.0862, 0.3989], ["C", "2a", 0.2454, 0.507, 0.8565], ["C", "2a", 0.282, 0.983, 0.3404], ["C", "2a", 0.2888, 0.169, 0.9397], ["C", "2a", 0.3212, 0.691, 0.8047], ["C", "2a", 0.3911, 0.327, 0.8945], ["H", "2a", 0.0034, 0.3786, 0.2208], ["H", "2a", 0.0364, 0.5706, 0.5346], ["H", "2a", 0.1011, 0.0929, 0.1469], ["H", "2a", 0.2021, 0.7238, 0.2618], ["H", "2a", 0.2674, 0.2553, 0.6008], ["H", "2a", 0.3637, 0.999, 0.7041], ["H", "2a", 0.3662, 0.0318, 0.9712], ["H", "2a", 0.4292, 0.043, 0.3253], ["H", "2a", 0.4433, 0.8148, 0.11], ["O", "2a", 0.4776, 0.1971, 0.2046], ["S", "2a", 0.0063, 0.2431, 0.9327], ["Cl", "2a", 0.379, 0.3252, 0.4456]]}}, "values": {"formation_energy_eV_per_atom": -0.041, "energy_above_hull_meV_per_atom": 230, "cohesive_energy_eV_per_atom": 5.18, "band_gap_eV": 2.23, "gap_is_direct": false, "least_direct_gap_eV": 2.58, "density_g_per_cm3": 1.54, "volume_Å3_per_atom": 10.75, "magnetic_order": "none", "covalent_groups_of_non_metals_per_formula_unit": {"C13H9ClOS": 1}, "dimensions_of_bonding": 0, "is_polar": true, "nearest_neighbours_Å": {"C–H": 1.08, "C–O": 1.24, "C–C": 1.35, "C–S": 1.7, "C–Cl": 1.74}, "neighbours": {"C1, C4, C5, C6, C7, C10 and C13": "1 H at 1.08 to 1.09 Å and 2 C at 1.35 to 1.46 Å (C–C–C 113 to 126°)", "C2 and C11": "1 H at 1.08 Å, 1 C at 1.36 to 1.38 Å and 1 S at 1.70 to 1.72 Å (C–C–S 111°)", "C3 and C9": "3 C at 1.38 to 1.47 Å", "C8": "2 C at 1.39 Å (122° apart) and 1 Cl at 1.74 Å", "C12": "1 O at 1.24 Å and 2 C at 1.46 and 1.47 Å", "H1, H2, H3, H4, H5, H6, H7, H8 and H9": "1 C at 1.08 to 1.09 Å", "O": "1 C at 1.24 Å", "S": "2 C at 1.70 and 1.72 Å (93° apart)", "Cl": "1 C at 1.74 Å"}, "lowest_mixture_of_other_formulas": [{"formula": "C", "share_of_atoms": 0.46}, {"formula": "CH4", "space_group": "I-43m", "share_of_atoms": 0.3, "formation_energy_eV_per_atom": -0.258, "structure_is_from": "the Materials Project"}, {"formula": "(H3O)Cl", "space_group": "R3m", "share_of_atoms": 0.2, "formation_energy_eV_per_atom": -0.969, "structure_is_from": "the Materials Project"}, {"formula": "S", "share_of_atoms": 0.04}], "energy_above_that_mixture_meV_per_atom": 230}, "measured": ["Measured at 296 K: a = 5.942 Å, b = 4.868 Å, c = 20.104 Å and β = 95.94° (Acta Crystallographica C, 1994; COD 2009710). The relaxed volume is 7.1% smaller. In the measured cell, the relaxed fractional coordinates put every atom but H within 0.28 Å of its measured place, and every H within 0.34 Å. A measured place of H is often rough, above all where it was found with X-rays, which hardly see H and put it too near the atom that it is bonded to."], "notes_on_the_results": {"notes": ["DFT reaches this structure both by itself and after a learned potential has taken the relaxation's first steps. No distortion of lower symmetry was looked for, except any that an order of spins or orbitals brings, so the crystal may be unstable against one.", "Its volume ends 7% smaller than in the measured structure from which it began. The calculation leaves out thermal and zero-point expansion.", "The strongest bonds, judged by their lengths, form separate C₁₃H₉OSCl groups, and the shortest contact between those is H–H at 2.22 Å. Between atoms other than H it is C–O at 3.11 Å.", "No moments survive from a start with parallel spins.", "The band gap is indirect, from a point near k = (0.5, 0.48, −0.5) to Γ. The least direct gap lies at a point near k = (0.5, 0.46, −0.5). Here k is in the reciprocal axes of the conventional cell."]}, "run_times": {"relaxation_and_ground_state": ["The learned potential PET-MAD, first guess at the structure, which DFT may not use (50 atoms): 27 s on 4 vCPUs (AMD EPYC).", "r²SCAN+rVV10 single point, 2 runs (50 atoms, 16 k-points, spin-polarised): 14 to 20 s each on 16 vCPUs (AMD EPYC).", "r²SCAN+rVV10 relaxation, 5 runs (50 atoms): from 11 s (18 k-points, 2 steps) to 35 s (16 k-points, 14 steps) on 16 vCPUs (AMD EPYC), summing to 1.9 min.", "r²SCAN+rVV10 single point with band energies, 5 runs (50 atoms, 18 k-points): from 12 s (bands at 18 k-points) to 25 s (bands at 73 k-points) on 16 vCPUs (AMD EPYC), summing to 95 s.", "Together these used 67 vCPU-minutes."]}}